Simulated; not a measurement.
{"formula": "Li2UPuBr8", "space_group": "P2/m", "property": "magnetic ground state among collinear orders", "method": {"name": "r²SCAN+U (U = 1 eV on uranium)", "program": "dft", "known_error": "On oxides and halides of Ce and uranium we have tested it on only two measured magnets, which are too few to give its error."}, "notes": ["The moments are spins alone, and a site's is that within a sphere whose radius is about 0.4 of its atom's shortest bond.", "A partly filled 5f shell has several states in r²SCAN, and a calculation can end in one that is up to 0.1 eV per atom above the lowest, with another gap and another ranking of the magnetic orders.", "The moments on uranium and plutonium are the spins alone, without the orbital moment, which opposes the spin and is usually as large or larger. The real moments on uranium and plutonium, and their order, may be quite different, or they may vanish. With five 5f electrons plutonium's real moment is about 1 μB at most, and with six it is zero, so a larger spin here doesn't mean a larger real moment.", "r²SCAN puts the filled 5f levels of plutonium too high and the empty ones too low, so the real gap may be much wider than r²SCAN's, as it was by 1.5 to 2 eV in our tests of three dioxides."], "caution": "Some of these results are doubtful; see the notes after them.", "values": {"magnetic_order": "ferromagnetic", "net_moment_μB_per_formula_unit": 8.0, "magnetisation_T": 0.24, "site_moments_μB": {"U": 2.75, "Pu": 4.82}}, "structure": {"cell": {"a": 6.539, "b": 8.637, "c": 6.803, "beta": 92.83}, "sites": [["Li", "2i", 0, 0.2507, 0], ["U", "1g", 0.5, 0, 0.5], ["Pu", "1h", 0.5, 0.5, 0.5], ["Br", "2m", 0.2176, 0, 0.162], ["Br", "2n", 0.2192, 0.5, 0.1675], ["Br", "4o", 0.2659, 0.2519, 0.6721]], "relaxed_in": "r²SCAN+U (U = 1 eV on uranium)", "starting_structure": "a calculated one from the Alexandria database"}, "ground_state": {"method": "r²SCAN+U", "program": "dft", "energy_above_hull_meV_per_atom": 52}, "notes_on_the_results": {"notes": ["By their coarse meshes of k-points, the list's energies can be several meV off.", "This is the lowest state found from 12 collinear starts. The list's distances and energies, per U or Pu atom, are from rougher runs with fewer k-points, on the structure relaxed from parallel spins. With the two compared states relaxed and with the full k-points, the best other state lies 2.8 meV per U or Pu atom higher. The list leaves out further states, from +2.6 up.", "The electrons with a U may settle in several states, and this is the lowest that a search found in this cell.", "Its bands and formation energy have no values with spin–orbit coupling, since the further runs for that didn't find the crystal's gap again, even without the coupling.", "The sizes of their spin moments in μB with the coupling, and in brackets without it, are: U 2.64 (2.74), Pu 4.65 (4.81), net 7.75 (8.00) per formula unit."]}}